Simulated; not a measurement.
{"formula": "C12H8O10P2W2", "space_group": "P-1", "property": "effective masses", "method": {"name": "r²SCAN+rVV10 without spin–orbit coupling or phonons, as the bare bands' conductivity masses, averaged over each edge's carriers at 300 K", "program": "The DFT code and BoltzTraP2 26.3.1"}, "notes": ["A carrier's mass is the harmonic mean over directions.", "The distance to the next band is the least at one k-point, among the states within 0.1 eV of the edge.", "Spin–orbit coupling on its heavy atoms can change the masses markedly.", "Values are capped at 50 mₑ. A heavier mass is only rough, and the interpolation's noise can make it far too light.", "Coordinates of k are in the reciprocal axes of the conventional cell.", "The remaining notes are on the crystal's structure and ground state.", "In a crystal of molecules, the gap in r²SCAN+rVV10 was typically 35 to 45% narrower than by G₀W₀ in our tests."], "structure": {"cell": {"a": 6.532, "b": 7.984, "c": 9.435, "alpha": 83.49, "beta": 75.37, "gamma": 75.43}, "sites": [["W", "2i", 0.1961, 0.2049, 0.2786], ["H", "2i", 0.2709, 0.7547, -0.0065], ["H", "2i", 0.2901, 0.1572, 0.9152], ["H", "2i", 0.2973, 0.7834, 0.1722], ["H", "2i", 0.4701, 0.6066, 0.0721], ["C", "2i", 0.0282, 0.9159, 0.7495], ["C", "2i", 0.0208, 0.2737, 0.4782], ["C", "2i", 0.0336, 0.4315, 0.1956], ["C", "2i", 0.3628, 0.9811, 0.3652], ["C", "2i", 0.385, 0.7422, 0.0629], ["C", "2i", 0.4227, 0.3297, 0.3015], ["P", "2i", 0.4108, 0.1351, 0.0231], ["O", "2i", 0.0593, 0.4391, 0.8479], ["O", "2i", 0.081, 0.683, 0.4077], ["O", "2i", 0.1566, 0.9822, 0.7674], ["O", "2i", 0.4568, 0.8562, 0.4141], ["O", "2i", 0.4523, 0.5979, 0.6863]], "relaxed_in": "r²SCAN+rVV10", "starting_structure": "a measured one from the Crystallography Open Database"}, "values": {"electron_mass_mₑ": 3.4, "electron_masses_by_direction_mₑ": {"at 2° from [10−1]": 2.0, "at 6° from the normal to the ac plane": 3.8, "at 23° from a": 8.3}, "electron_density_of_states_mass_mₑ": 5.5, "effective_density_of_conduction_states_at_300_K_per_cm3": 3.2e+20, "conduction_bottom_at": "near k = (0.24, 0.04, −0.26)", "distance_to_the_next_conduction_band_eV": 0.03, "hole_mass_mₑ": 3.7, "hole_masses_by_direction_mₑ": {"at 6° from [1−1−1]": 1.4, "at 20° from [11−1]": 9.8, "at 23° from a": "over 50"}, "hole_density_of_states_mass_mₑ": 5.8, "effective_density_of_valence_states_at_300_K_per_cm3": 3.5e+20, "valence_top_at": "zone-boundary point k = (0.5, 0.5, 0)", "distance_to_the_next_valence_band_eV": 0.08}, "ground_state": {"method": "r²SCAN+rVV10", "program": "dft", "energy_above_hull_meV_per_atom": 490, "magnetic_order": "none"}, "notes_on_the_results": {"notes": ["Holes, whose edge lies at the zone-boundary point k = (0.5, 0.5, 0): 1.43 mₑ at 6° from [1−1−1], 9.85 at 20° from [11−1] and 63 at 23° from a, with a harmonic mean of 3.67. Their density-of-states mass, with all bands and valleys, is 5.78 mₑ. At the edge's own wavevector, the next band lies 0.25 eV lower. Among the states within 0.1 eV of the edge, that vertical distance falls to about 0.08 eV."], "on_the_method": {"known_error": "We have no test on crystals of molecules or on bands as narrow as its electrons' and holes', whose masses depend strongly on the functional, and whose real carriers often hop as small polarons."}}, "run_times": {"this_property": ["r²SCAN+rVV10 single point with band energies, 6 runs (34 atoms, 24 k-points): from 5 s (bands at 1 k-point) to 1.7 min (bands at 320 k-points) on 16 vCPUs, summing to 3.0 min.", "BoltzTraP2, band interpolation and Boltzmann transport (34 atoms, 10 bands, 545 irreducible k-points): 10 s on 4 vCPUs (AMD EPYC).", "Together these used 49 vCPU-minutes."]}}